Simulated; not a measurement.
{"formula": "Cu3GeF8", "space_group": "C222", "property": "band gap", "method": {"name": "HSE06, without phonons or spin–orbit coupling", "program": "The DFT code, with its own PAW data", "known_error": "In our tests on 44 magnetic insulators of 3d metals, HSE06 missed the measured gap, mostly an edge of absorption, by 0.7 eV on average, and was usually too wide."}, "notes": ["The remaining notes are on the crystal's structure and ground state.", "Without a U, r²SCAN can turn an insulating oxide or halide with moments into a metal.", "r²SCAN can give a metal moments that are too large, or that the real one lacks, and can choose the wrong order."], "caution": "The crystal's structure or ground state is in some doubt; see the notes after the results.", "values": {"band_gap_eV": 0.19, "gap_type": null, "least_direct_gap_eV": null, "sizes_of_the_largest_moments_within_atomic_spheres_μB": {"Cu": 0.51}}, "structure": {"cell": {"a": 5.281, "b": 9.761, "c": 6.268}, "sites": [["Cu", "2a", 0, 0, 0], ["Cu", "4k", 0.25, 0.25, 0.7691], ["Ge", "2d", 0, 0, 0.5], ["F", "4g", 0, 0.1984, 0], ["F", "4h", 0, 0.1886, 0.5], ["F", "8l", 0.2382, 0.0075, 0.7035]], "relaxed_in": "r²SCAN", "starting_structure": "a calculated one from the Alexandria database"}, "ground_state": {"method": "r²SCAN", "program": "dft", "energy_above_hull_meV_per_atom": 126, "band_gap_eV": 0.0, "magnetic_order": "ferromagnetic", "kind_of_order_is_decided_in_this_method": false}, "notes_on_the_results": {"notes": ["By itself the majority spin has a gap of 2.78 eV, and the minority spin one of 0.19.", "The band edges were sought over the whole zone, but the least direct gap wasn't.", "HSE06's state is the lowest that the DFT code found in a search among other orbitals, spin states and valences, in the ground state's cell and magnetic order.", "It lies 1.6 meV per atom below the state that HSE06 reaches without a search, which has no gap.", "So the result hangs on a very small difference in energy.", "Its electrons have less symmetry than the structure, which wasn't relaxed in that state.", "A distortion would probably widen the gap.", "The search can miss a lower state, and doesn't try orders of the charges or orbitals that need a larger cell.", "The gap is from a k-mesh of 90 points, and changes by under 1% on one of 224.", "The remaining notes are on the crystal's structure and ground state.", "The magnetic order is undecided, since the lowest states are too close to rank with confidence."]}, "run_times": {"this_property": ["HSE06 single point (12 atoms, 90 k-points, spin-polarised): 61 s on 16 vCPUs (Intel Xeon).", "HSE06 search for a lower state of the electrons (12 atoms, 90 k-points, spin-polarised): 10 min on 16 vCPUs (Intel Xeon).", "HSE06 single point with a search for the band edges (12 atoms, 90 k-points, spin-polarised): 69 s on 16 vCPUs (Intel Xeon).", "HSE06 single point with a search for the band edges, on a denser k-mesh (12 atoms, 224 k-points, spin-polarised): 3.0 min on 16 vCPUs (Intel Xeon).", "Together these used 4.1 vCPU-hours."]}}